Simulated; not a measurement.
{"formula": "NiGaCr4Se8", "space_group": "F-43m", "property": "lattice thermal conductivity", "of": {"temperature_K": 600}, "method": {"name": "the phonons' Boltzmann equation with three-phonon, four-phonon and isotope scattering but none by spins, and wave-like tunnelling between branches, on forces from r²SCAN", "program": "The DFT code, phono3py 4.13 and FourPhonon 1.3, with our own scripts for the force constants", "known_error": "In our test of r²SCAN near 300 K on 44 crystals that are bonded in three dimensions, it lay typically 13% above single crystals' measured values and 50% above polycrystals', and one in ten was off by a factor of 2. None of those was a metal or a magnet, or held hydrogen."}, "notes": ["The crystal is taken as perfectly ordered, and any mixing of its elements on one kind of site, as in a solid solution, would usually lower the conductivity, and greatly if their masses differ widely.", "The conductivity is a mean over directions, for the perfect lattice as it is at 0 K, whether or not that survives to this temperature.", "The strongest bonds set the cubic forces' share, which says little of a loosely held atom.", "The carriers' medians are weighted by the heat that each mode carries, and that of the free path needn't be the product of the other two. These medians follow whichever modes still carry the heat, so more scattering can raise them.", "Branches are counted from the lowest at each wavevector.", "The phonons' mesh has 729 wavevectors, and a listed mode's share of the heat is that of all its equivalent wavevectors together. The modes nearest Γ also stand for the longer waves that the mesh misses, so their shares, and those of the lowest frequencies, depend on the mesh.", "Tunnelling between branches is in the conductivity, and is left out of the shares of the heat and of the medians.", "An element's sites are numbered in the order in which the structure lists them.", "The heat capacity and the diffusivity too are the vibrations' alone.", "Wavevectors q are in the reciprocal axes of the conventional cell.", "The remaining notes are on the crystal's structure and ground state.", "r²SCAN's large moments can open a gap in a chalcogenide or pnictide of Fe, Co or Ni that is really a metal, as FeSe is, though a real gap may also be over twice as wide.", "r²SCAN can choose the wrong magnetic order, or give one to a crystal that really has none."], "caution": "Some of these results are doubtful; see the notes after them.", "structure": {"cell": {"a": 10.452}, "sites": [["Ni", "4a", 0, 0, 0], ["Ga", "4c", 0.25, 0.25, 0.25], ["Cr", "16e", 0.6301, 0.6301, 0.6301], ["Se", "16e", 0.3843, 0.3843, 0.3843], ["Se", "16e", 0.8699, 0.8699, 0.8699]], "relaxed_in": "r²SCAN", "starting_structure": "a guess, made by putting other elements into another crystal's structure, and relaxing or resizing it with learned potentials"}, "values": {"conductivity_W_per_m_K": 4.8, "isotopically_pure_conductivity_W_per_m_K": 4.9, "conductivity_in_100_nm_grains_W_per_m_K": 3.1, "frequency_below_which_heat_is_carried_in_100_nm_grains_cm-1": {"50%": 60, "90%": 127}, "percent_of_heat_by_the_lowest_three_branches_in_100_nm_grains": 69, "lattice_thermal_diffusivity_mm2_per_s": 2.4, "isochoric_heat_capacity_MJ_per_m3_K": 2.0, "heat_carriers": {"median_free_path_nm": 42, "median_speed_km_per_s": 2.4, "median_lifetime_ps": 15, "percent_of_heat_capacity_that_carries_half_the_heat": 0.94}, "frequency_below_which_heat_is_carried_cm-1": {"50%": 48, "90%": 112}, "percent_of_heat_by_frequency_cm-1": {"0 to 20": 12, "20 to 40": 28, "40 to 60": 26, "60 to 80": 14, "80 to 100": 7, "100 to 120": 6, "120 to 140": 3, "over 140": 5}, "percent_of_heat_by_branch": {"1": 23, "2": 31, "3": 26, "4": 2, "5": 2, "6": 2, "7 to 42": 14}, "modes_that_carry_the_most_heat": [{"branch": 3, "at": "q = (1/9, 1/9, 1/9)", "equivalent_wavevectors": 8, "frequency_cm-1": 30, "speed_km_per_s": 4.8, "lifetime_ps": 62, "percent_of_heat": 8.7}, {"branch": 3, "at": "q = (1/3, 1/9, 1/9)", "equivalent_wavevectors": 24, "frequency_cm-1": 54, "speed_km_per_s": 4.2, "lifetime_ps": 16, "percent_of_heat": 3.7}, {"branch": 2, "at": "q = (2/9, 2/9, 0)", "equivalent_wavevectors": 12, "frequency_cm-1": 26, "speed_km_per_s": 2.6, "lifetime_ps": 72, "percent_of_heat": 3.5}, {"branch": 1, "at": "q = (2/9, 0, 0)", "equivalent_wavevectors": 6, "frequency_cm-1": 19, "speed_km_per_s": 2.6, "lifetime_ps": 120, "percent_of_heat": 3.5}, {"branch": 2, "at": "q = (2/9, 0, 0)", "equivalent_wavevectors": 6, "frequency_cm-1": 19, "speed_km_per_s": 2.6, "lifetime_ps": 120, "percent_of_heat": 3.5}, {"branch": 1, "at": "q = (1/3, 1/9, 1/9)", "equivalent_wavevectors": 24, "frequency_cm-1": 30, "speed_km_per_s": 2.4, "lifetime_ps": 40, "percent_of_heat": 3.1}, {"branch": 3, "at": "q = (2/9, 0, 0)", "equivalent_wavevectors": 6, "frequency_cm-1": 33, "speed_km_per_s": 4.5, "lifetime_ps": 34, "percent_of_heat": 3.1}, {"branch": 3, "at": "q = (2/9, 2/9, 0)", "equivalent_wavevectors": 12, "frequency_cm-1": 47, "speed_km_per_s": 4.4, "lifetime_ps": 21, "percent_of_heat": 3.0}], "heat_capacity_weighted_anharmonic_linewidth_percent_of_frequency": 1.5, "cubic_forces_at_classical_thermal_displacements_percent_of_harmonic": 26, "four_phonon_percent_of_heat_carrying_phonons_scattering": 12, "tunnelling_percent_of_conductivity": 5}, "ground_state": {"method": "r²SCAN", "program": "dft", "energy_above_hull_meV_per_atom": 1, "magnetic_order": "antiferromagnetic"}, "notes_on_the_results": {"notes": ["The force constants were fitted to the forces in 28 randomly displaced supercells, without the long-range forces of Born charges, which couldn't be calculated.", "The forces are those of the antiferromagnetic state that was calculated, at 0 K. Its spins then have less symmetry than the crystal, so the fit averages the force constants over their domains, and misses the harmonic forces by 6.5%. Heat that the spins carry is left out, and so is their scattering of phonons. That scattering would lower the lattice's part, above all where the spins are disordered. In our test at 300 K, MnF₂, MnO and MnTe, and NiO and Fe₂O₃ with a U, came out at 0.7 to 1.4 times their measured conductivities, but Cr₂O₃ at 3.4 times.", "The conductivity would be 14% higher without four-phonon scattering, and 1% lower in the relaxation-time approximation.", "Our own correction for the longest sound waves, which phono3py's mesh samples poorly, gives 12% of the conductivity.", "The grains' walls are taken to scatter every phonon. The conductivity in grains includes 0.24 W/(m K) of tunnelling, which was calculated again with the walls' scattering added to the modes' widths.", "Tunnelling isn't calculated again for the mean values without four-phonon scattering and with one isotope of each element, but is held at 0.24 W/(m K).", "By the fitted force constants, the lowest optical mode at Γ is 94 cm⁻¹, with 54% of its kinetic energy on Se (29% on Se1 and 24% on Se2), 20% on Ga and 19% on Cr; and the lowest mode of the waves that double the cell, at L, is 55 cm⁻¹, moving the atoms mostly across the wavevector, with 70% of its kinetic energy on Se (36% on Se2 and 34% on Se1) and 24% on Cr. A mode can be low because its atoms are heavy, so these shares needn't show which atom is held most loosely.", "A separate calculation of its harmonic spectrum, by frozen waves, found no imaginary mode at its own wavevectors.", "The remaining notes are on the crystal's structure and ground state.", "In its magnetic order, a distortion strains the crystal by up to 1.8% and shifts atoms by up to 0.07 Å, which is averaged out in the structure that is given."]}, "run_times": {"this_property": ["Drawing of randomly displaced supercells: 2 s on 4 vCPUs (AMD EPYC).", "r²SCAN single point, 32 runs (spin-polarised): from 3.5 min (84 atoms, 18 k-points) to 29 min (140 atoms, 3×3×3 k-mesh) on 16 vCPUs, summing to 5.0 h.", "PBEsol+U single point, 7 runs (28 atoms, spin-polarised): from 29 s to 83 s (both of those: 3×3×3 k-mesh) on 4 vCPUs (AMD EPYC), summing to 6.4 min.", "PBEsol+U search for the lowest filling of the orbitals (28 atoms, 4 k-points, spin-polarised, light settings): 77 s on 16 vCPUs (AMD EPYC).", "PBEsol+U relaxation (28 atoms, 36 k-points, spin-polarised, 5 steps): 21 s on 16 vCPUs (AMD EPYC).", "PBEsol+U single point with band energies, 2 runs (28 atoms, 64 k-points, spin-polarised): 39 s (bands at 13 k-points) and 61 s (bands at 43 k-points) on 16 vCPUs (AMD EPYC).", "PBEsol+U DFPT permittivity and Born charges with their ground state (28 atoms, 64 k-points, 240-point k-mesh for the field's response in a reduced basis, spin-polarised): 36 min on 32 vCPUs (Intel Xeon).", "PBEsol+U DFPT permittivity and Born charges with their ground state, out of memory (28 atoms, 256 k-points, spin-polarised): 66 s on 32 vCPUs (AMD EPYC).", "phono3py and FourPhonon, phonon Boltzmann transport with three-phonon scattering and randomly sampled four-phonon processes, after a fit of force constants to given forces (14 atoms, 729 three-phonon q-points): 70 s on 16 vCPUs (Intel Xeon).", "Together these used 102 vCPU-hours."]}}